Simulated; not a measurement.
{"material": "amorphous Ge₁₇Se₈₃", "family": "infrared chalcogenide glasses", "design": {"base": "Se", "second": "Ge", "second_percent": 17, "third": null, "third_percent": 0, "fourth": null, "fourth_percent": 0}, "nominal_atomic_percent": {"Ge": 17.0, "Se": 83.0}, "method": "One cell of this glass, which learned potentials quenched from the melt and DFT then relaxed. One cell's values scatter about the glass's. The melts were cooled under a load, which was chosen to bring six trial glasses near their measured densities. So fast a quench leaves more disorder than a real glass has, and the composition may really crystallise or unmix. VASP then calculated the cells in r²SCAN+rVV10 at one k-point, without spin. A cell counts as relaxed if no force is over 0.15 eV/Å. A learned potential proposes how the ions follow a strain or a field, and directions in which it slides are pinned. That can leave one cell's modulus a fifth too high. The moduli are Voigt's averages, an upper bound. Neighbours are counted within 0.4 Å of the sum of their covalent radii but not across four-membered rings, and their means are over the atoms. The mean bond length averages each kind of bond's median. The formation energy is from the elements' crystals and molecules, whose runs had their own cutoff and k-meshes, with no correction. The electrons' responses are plain r²SCAN's. The spectrum is of independent electrons on a finer mesh, with the empty bands raised by HSE06's shift. Tauc's line is fitted where α is 100,000 to 400,000 per cm. The index is at 1550 nm, from that spectrum alone. The index leaves out the defects' absorption, below the Tauc gap or under 0.25 eV in r²SCAN. A nearly gapless cell's index can be a fifth from the others'.", "check_against_measurements": {"summary": "Against measurements on chalcogenide films and glasses, this method's mean error, and its root-mean-square error in a change, were: density 3% low and 4% (32 cases, and 1 with no value); Young's modulus 14% low and 20% (32 cases); index 7% high and 11% (18 cases); dielectric constant κ 4% high and 24% (8 cases, and 2 with no value); Tauc gap 22% low and 29% (27 cases). Over amorphous materials of all sorts, they were 1% high and 2% for 50 bond lengths, and 1% high and 13% for 53 coordination numbers. Between like materials the Tauc gap did no better than predicting no change. There were too few cases to judge dielectric constant κ. No formation energy or thermal conductivity was compared.", "properties": {"density": {"bar": "met", "least_change_taken_as_resolved": "10%"}, "Young's modulus": {"bar": "missed, with an error in a change of 20%, against a bar of 13% and 44% for predicting no change", "least_change_taken_as_resolved": "22%"}, "refractive index": {"bar": "missed, with an error in a change of 11%, against a bar of 3.5% and 22% for predicting no change", "least_change_taken_as_resolved": "13%"}, "mean bond length": {"bar": "missed, with an error in a change of 2.7% among films, against a bar of 2% and 22% for predicting no change", "least_change_taken_as_resolved": "4%"}, "mean coordination number": {"bar": "missed, with an error in a change of 13% (15% among films), against a bar of 10% and 69% for predicting no change", "least_change_taken_as_resolved": "17%"}}, "failed": {"Tauc gap, between like materials": "an error in a change of 29%, against a bar of 9% and 24% for predicting no change"}}, "atoms_in_the_cell": {"Ge": 17, "Se": 83}, "density_g_per_cm3": 4.188, "youngs_modulus_gpa": 11.502, "mean_coordination": 2.34, "mean_bond_length_angstrom": 2.372, "formation_energy_ev_per_atom": -0.069, "static_dielectric_constant": 7.602, "refractive_index": 2.485, "tauc_gap_ev": 1.734, "bulk_modulus_gpa": 10.289, "shear_modulus_gpa": 4.378, "electronic_dielectric_constant": 6.151, "hse06_gap_between_levels_at_gamma_ev": 2.023, "failures": [], "structure_from_the_learned_potential": {"cubic_cell_side_angstrom": 14.547, "positions_angstrom": {"Ge": [[1.005, 0.694, 11.609], [3.18, 2.654, 10.811], [5.553, 11.822, 12.56], [0.937, 7.802, 9.958], [9.038, 5.076, 12.415], [13.724, 9.06, 6.494], [10.14, 14.258, 10.713], [0.338, 6.19, 12.931], [14.281, 8.404, 2.908], [8.792, 11.665, 3.516], [6.901, 13.886, 2.577], [5.419, 9.26, 0.87], [7.805, 11.97, 9.588], [3.565, 1.618, 7.513], [6.431, 6.388, 7.208], [14.337, 13.893, 14.523], [5.349, 7.747, 4.024]], "Se": [[2.959, 12.706, 6.58], [5.145, 0.812, 5.935], [0.945, 12.324, 13.137], [2.401, 3.524, 6.583], [10.814, 11.793, 4.719], [4.098, 12.49, 10.794], [8.473, 9.437, 2.656], [8.534, 5.856, 8.19], [4.48, 10.611, 9.458], [2.117, 14.322, 8.107], [9.645, 4.452, 2.902], [5.144, 6.91, 0.551], [9.145, 3.392, 14.113], [14.373, 1.9, 4.485], [0.125, 2.991, 6.48], [11.401, 8.487, 6.632], [12.61, 6.783, 3.47], [11.497, 9.737, 1.166], [10.786, 14.168, 4.558], [4.978, 13.166, 1.386], [6.595, 7.259, 10.776], [6.133, 11.46, 8.009], [3.257, 0.823, 12.325], [7.591, 10.904, 11.718], [9.369, 14.151, 12.956], [14.365, 5.84, 10.655], [11.919, 3.079, 11.583], [12.147, 13.366, 0.728], [3.429, 14.19, 4.821], [11.518, 3.046, 3.513], [12.983, 5.994, 14.34], [6.798, 4.624, 11.814], [10.873, 0.33, 6.711], [7.078, 1.762, 2.542], [4.95, 6.814, 9.073], [10.741, 4.925, 10.749], [7.984, 3.495, 6.121], [11.025, 8.28, 4.326], [7.22, 2.501, 13.097], [11.064, 8.138, 12.396], [0.06, 6.88, 6.857], [6.97, 12.711, 4.648], [4.932, 2.505, 9.235], [14.095, 4.596, 1.368], [9.829, 11.196, 8.636], [3.438, 4.788, 11.814], [1.657, 7.354, 1.968], [14.134, 14.107, 5.175], [2.641, 8.413, 11.454], [6.688, 8.359, 5.872], [9.358, 5.122, 5.093], [5.911, 13.787, 13.871], [3.523, 2.341, 2.764], [0.012, 10.092, 4.563], [4.637, 9.781, 3.033], [11.322, 12.249, 10.116], [13.249, 14.318, 7.225], [1.815, 1.835, 1.345], [4.134, 10.293, 13.745], [7.629, 10.025, 0.561], [5.367, 2.339, 1.117], [12.595, 2.773, 1.488], [10.964, 0.625, 14.28], [1.236, 14.089, 1.856], [13.666, 9.374, 9.919], [8.013, 14.337, 9.658], [11.746, 1.352, 10.014], [13.876, 9.843, 1.045], [2.336, 5.669, 3.43], [8.432, 7.871, 9.418], [14.181, 1.429, 13.382], [11.039, 10.196, 13.482], [8.944, 13.124, 1.676], [5.842, 4.511, 5.858], [8.99, 7.284, 13.261], [1.024, 8.475, 13.193], [14.355, 10.67, 8.102], [0.193, 13.073, 11.047], [6.428, 6.325, 2.428], [0.993, 2.3, 9.882], [3.488, 6.766, 5.147], [2.039, 7.585, 7.897], [1.96, 4.549, 13.633]]}}, "structure_relaxed_by_dft": {"cubic_cell_side_angstrom": 14.563, "positions_angstrom": {"Ge": [[1.044, 0.686, 11.754], [3.198, 2.675, 10.901], [5.684, 11.976, 12.651], [1.097, 7.881, 10.03], [9.105, 4.877, 12.191], [13.847, 9.029, 6.569], [10.248, 14.228, 10.805], [0.307, 6.215, 12.926], [13.95, 8.495, 2.823], [8.842, 11.381, 3.463], [6.883, 13.612, 2.71], [5.473, 9.176, 0.85], [7.936, 12.009, 9.612], [3.559, 1.603, 7.586], [6.277, 6.616, 7.349], [14.429, 13.982, 0.188], [5.079, 7.775, 4.051]], "Se": [[3.073, 12.733, 6.502], [5.196, 0.934, 5.995], [1.163, 12.449, 13.414], [2.351, 3.505, 6.718], [11.008, 11.705, 4.365], [4.199, 12.656, 10.901], [8.455, 9.06, 2.839], [8.516, 6.37, 8.154], [4.584, 10.744, 9.575], [2.145, 14.279, 8.066], [9.289, 4.476, 2.752], [4.825, 6.89, 0.628], [8.986, 3.16, 13.841], [14.317, 2.032, 4.48], [0.066, 2.978, 6.538], [11.601, 8.258, 6.866], [12.216, 6.964, 3.373], [11.298, 9.761, 0.502], [10.741, 14.097, 4.366], [4.881, 13.269, 1.46], [6.634, 7.374, 10.941], [6.175, 11.61, 8.081], [3.302, 0.864, 12.444], [7.713, 11.017, 11.781], [9.528, 13.923, 13.053], [14.506, 5.884, 10.617], [12.096, 3.053, 11.629], [12.247, 13.382, 0.924], [3.575, 14.258, 4.802], [11.134, 3.04, 3.309], [12.847, 6.074, 14.178], [6.886, 4.538, 11.451], [10.771, 0.065, 6.573], [7.294, 1.406, 2.986], [4.897, 6.934, 9.335], [10.81, 4.646, 10.509], [7.916, 3.837, 6.157], [10.913, 8.499, 4.637], [7.438, 2.258, 12.267], [11.372, 7.615, 11.953], [0.215, 6.886, 7.002], [7.105, 12.412, 4.753], [4.937, 2.527, 9.308], [13.852, 4.832, 1.428], [9.943, 11.162, 8.653], [3.446, 4.792, 11.954], [1.341, 7.489, 1.862], [14.146, 14.208, 5.038], [2.715, 8.475, 11.632], [6.218, 8.574, 5.985], [9.142, 5.406, 4.88], [5.981, 13.915, 14.059], [3.743, 2.632, 2.746], [14.464, 10.058, 4.548], [4.686, 9.852, 2.967], [11.506, 12.35, 9.966], [13.186, 14.216, 7.071], [2.077, 1.893, 1.358], [4.304, 10.359, 13.742], [7.829, 9.35, 0.614], [5.785, 2.355, 1.512], [12.391, 2.955, 1.384], [10.992, 0.521, 14.443], [1.261, 14.271, 2.104], [13.926, 9.549, 9.995], [8.154, 14.37, 9.693], [11.985, 1.183, 10.206], [13.542, 10.137, 1.103], [2.001, 5.814, 3.364], [8.266, 8.294, 9.508], [14.278, 1.471, 13.573], [11.333, 9.861, 12.746], [8.686, 12.674, 1.503], [5.723, 4.695, 6.019], [9.37, 7.039, 13.123], [0.967, 8.519, 13.23], [0.006, 10.714, 8.077], [0.295, 13.034, 11.318], [6.036, 6.188, 2.524], [1.019, 2.249, 9.965], [3.074, 6.996, 5.061], [2.228, 7.639, 7.976], [1.914, 4.613, 13.734]]}}, "run_times": ["melt and quench on a learned NEP in LAMMPS, and an anneal on PET-MAD-S 1.6, 6 runs (100 atoms): 714 to 1,225 s each on 4 vCPUs (AMD EPYC, Intel Xeon).", "r²SCAN+rVV10 relaxation in VASP, 6 runs (100 atoms): 388 to 1,290 s each on 16 vCPUs (AMD EPYC, Intel Xeon).", "r²SCAN response to a field in VASP, 4 runs (100 atoms): 1,010 to 2,191 s each on 16 vCPUs (AMD EPYC, Intel Xeon).", "r²SCAN+rVV10 force constants in VASP, 4 runs (100 atoms): 502 to 687 s each on 16 vCPUs (AMD EPYC, Intel Xeon).", "r²SCAN+rVV10 elastic constants in VASP, 6 runs (100 atoms): 728 to 1,919 s each on 16 vCPUs (AMD EPYC, Intel Xeon).", "HSE06 levels in VASP, 4 runs (100 atoms): 165 to 263 s each on 16 vCPUs (AMD EPYC, Intel Xeon).", "r²SCAN optical spectrum in VASP, 4 runs (100 atoms): 446 to 645 s each on 16 vCPUs (AMD EPYC, Intel Xeon)."]}